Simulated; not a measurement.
{"formula": "Ca3Al3TaSi2O14", "space_group": "P321", "property": "surface energy and band edges", "of": {"face": "(0 1 -1 1)", "terminations": ["O, with O at 0.88 Å, Ca at 0.98 Å and Al at 1.70 Å beneath it as cut", "O, with O at 0.17 Å, Al at 0.67 Å, O at 0.88 Å, Ca at 0.98 Å, O at 1.16 Å and Al at 1.70 Å beneath it as cut"]}, "method": {"name": "r²SCAN on a slab", "program": "dft"}, "notes": ["The cut isn't flat, but goes round some atoms.", "The cut breaks 16.1 Ca–O (2.36 to 2.84 Å), 4.4 Ta–O (1.98 Å) and 1.5 Al–O (1.77 Å) bonds per nm², for the two new faces together.", "The slab's two sides differ, so its energy and stress are their means, and any pair of numbers is in the order of the terminations.", "The slab is bare and stoichiometric. A learned potential (PET-OMat) chose its cut.", "The values leave out spin–orbit coupling.", "The remaining notes are on the crystal's structure and ground state.", "In a wide-gap oxide of Ti, V, Nb, Ta, Mo or W, the gap in r²SCAN is typically 0 to 15% below the measured edge of absorption, by our tests."], "caution": "Some of these results are doubtful; see the notes after them.", "structure": {"cell": {"a": 8.019, "c": 4.909}, "sites": [["Ca", "3e", 0.4231, 0, 0], ["Al", "3f", 0.7428, 0, 0.5], ["Ta", "1a", 0, 0, 0], ["Si", "2d", "1/3", "2/3", 0.4559], ["O", "2d", "1/3", "2/3", 0.7814], ["O", "6g", 0.0917, 0.2269, 0.7586], ["O", "6g", 0.1551, 0.6834, 0.3198]], "relaxed_in": "r²SCAN", "starting_structure": "a calculated one from the Materials Cloud three-dimensional crystals database, as copied in the data set Massive Atomic Diversity", "slab": {"atoms": 115, "thickness_A": 20.0, "surface_cell": {"a": 8.02, "b": 9.4, "gamma": 64.8}}}, "values": {"mean_surface_energy_J_per_m2": null, "ionisation_energy_eV": null, "electron_affinity_eV": null}, "ground_state": {"method": "r²SCAN", "program": "dft", "energy_above_hull_meV_per_atom": 13, "magnetic_order": "none"}, "notes_on_the_results": {"notes": ["As cut, the slab has an electric field inside, from a polar cut or from charge that passes between its sides, and it wasn't relaxed. Another termination of this face needn't have one. Such a field tilts a slab's levels, and makes its energy depend on its thickness. So its figures are unreliable, and none is given as a value."], "on_the_method": {"known_error": "None applies, since it gives no value."}}, "run_times": {"this_property": ["The learned potential PET-OMat, first guess at the structure, which DFT may not use (23 atoms): 13 s on 4 vCPUs (AMD EPYC).", "The learned potential PET-OMat, screening and relaxations of candidate slabs, 5 runs (at most 128 atoms): from 90 s (1 face) to 14 min (13 faces) on 16 vCPUs, summing to 25 min.", "r²SCAN relaxation in a fixed cell, 2 runs (8 k-points, cell with vacuum): 31 s (46 atoms, 7 steps) and 32 s (69 atoms, 6 steps) on 16 vCPUs (AMD EPYC).", "r²SCAN single point, 16 runs: from 22 s (46 atoms, 15 k-points, cell with vacuum) to 5.5 min (115 atoms, 42 k-points, cell with vacuum) on 16 vCPUs (AMD EPYC), summing to 33 min.", "r²SCAN single point, 6 runs: from 13 s (23 atoms, 45 k-points) to 39 s (46 atoms, 6 k-points, cell with vacuum) on 4 vCPUs (AMD EPYC), summing to 2.4 min.", "r²SCAN single point with band energies (69 atoms, 15 k-points, bands at 22 k-points, cell with vacuum): 75 s on 16 vCPUs (AMD EPYC).", "r²SCAN single point with band energies, 2 runs (23 atoms, 36 k-points, bands at 1 k-point): 14 s each on 4 vCPUs (AMD EPYC).", "HSE06 single point with band energies (23 atoms, 36 k-points, bands at 4 k-points): 42 s on 16 vCPUs (AMD EPYC).", "HSE06 single point (46 atoms, 6 k-points, cell with vacuum): 55 s on 16 vCPUs (AMD EPYC).", "Together these used 17 vCPU-hours.", "These runs were for 6 cuts of its faces together."]}}